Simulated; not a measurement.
{"formula": "GdScO3", "space_group": "Pnma", "property": "the gap in a hybrid made for molecules, with unscreened exchange at long range", "method": {"name": "a long-range corrected hybrid, starting from the crystal as relaxed in r²SCAN", "program": "dft", "settings": {"hybrid": "LC-wPBE"}, "run_in": "LC-ωPBE", "as_run": ["The DFT code calculated the crystal as relaxed in r²SCAN, with no atom moved and in its magnetic order, in LC-ωPBE, which has no exact exchange at short range and 100% at long range, on PBE."], "in_general": "CAM-B3LYP (Yanai et al., 2004) and LC-ωPBE (Vydrov and Scuseria, 2006) lack a crystal's screening. Spin–orbit coupling and zero-point motion are left out. Allowing for those, in our tests CAM-B3LYP's gaps were 1 to 3 eV too wide in semiconductors and main-group oxides, and LC-ωPBE's 4 to 5, reaching 5 and 7 with partly filled d shells. CAM-B3LYP was within about 1 eV in alkali halides and alkaline-earth fluorides. The DFT code gives the levels and the moments. Our own scripts find the band edges, taking levels between the k-mesh's points from a like hybrid of shorter range."}, "notes": ["The DFT code calculated the crystal as relaxed in r²SCAN, with no atom moved and in its magnetic order, in LC-ωPBE, which has no exact exchange at short range and 100% at long range, on PBE."], "values": {"band_gap_by_LC-ωPBE_in_eV": 11.69}, "structure": {"cell": {"a": 5.75, "b": 7.944, "c": 5.479}, "sites": [["Gd", "4c", 0.0609, 0.25, 0.4819], ["Sc", "4a", 0, 0, 0], ["O", "4c", 0.4498, 0.25, 0.6221], ["O", "8d", 0.1953, 0.5638, 0.6929]], "relaxed_in": "r²SCAN", "starting_structure": "a measured one from the Crystallography Open Database"}, "notes_on_the_results": {"notes": ["Band gap (LC-ωPBE): 11.69 eV, direct, at Γ. r²SCAN's own gap is 4.62 eV, and direct.", "Moments in LC-ωPBE: Gd 6.84 (6.85 before) μB, with a net moment of 0.00 μB per formula unit."]}, "run_times": {"this_calculation": ["LC-ωPBE single point (20 atoms, 24 k-points, spin-polarised): 1.8 min on 16 vCPUs (AMD EPYC).", "The DFT code, double-range-separated hybrid single point with band energies (20 atoms, 24 k-points, bands at 5 k-points, spin-polarised): 5.2 min on 16 vCPUs (AMD EPYC).", "Together these used 1.8 vCPU-hours."]}}